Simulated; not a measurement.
{"formula": "LaNi2GaSb", "space_group": "P4/nmm", "property": "orbital make-up of the electronic states", "method": {"name": "r²SCAN, with Löwdin's projections of the states", "program": "our DFT code", "known_error": "In our tests on 61 crystals, our DFT code and VASP agreed within 0.05 eV on a centre and 1 point on a share nine times in ten, but another choice of orbitals often changes a share by 10 to 60% of itself, and typically moves a centre by 0.1 eV, or by 0.3 for an early metal's d and 0.7 for a metal's p."}, "notes": ["Our DFT code projects the states on free atoms' orbitals, made orthogonal by Löwdin's method, and our own script averages over energy, so counts and shares are approximate.", "A shell's centre is the mean energy of the middle 80% of its filled states, over all its element's atoms, and its marks are the means around their 10% and 90% points. Its count includes its share of the bonds, so a formally empty shell has one too.", "Energies are from the Fermi level, and states are counted down to −12 eV, or −17 for La 5d, Ga 4s, Ga 4p, Sb 5s and Sb 5p. A shell may have gaps between its marks, so its centre is a mean and needn't be a level. Weight in a distant band can pull a mark far out, and the centre too.", "Densities of states are of both spins, and are converged to about 5%, except beside narrow peaks and in dips. Those at the Fermi level are averaged over about 0.1 eV, so beside a steep edge they take in its tail.", "The rest of the states lies in shells that aren't named, such as most elements' outer s, or in no orbital, as between the atoms. Most metals' empty p shells aren't projected on, so their neighbours' counts and shares take in part of that weight.", "The d shell of La is wide enough to take in part of the neighbours' states, so its weight in the filled states and at the Fermi level can be too high.", "The f shell of La is empty in the free atom, so its count is mixed in from other states, and its weight in the filled states and at the Fermi level depends much on the projection.", "These states are calculated without spin–orbit coupling, which would split Sb 5p."], "values": {"filled_shells": {"La 5d": {"electrons_per_atom": 2.3, "centre_eV": -2.51, "lower_mark_eV": null, "upper_mark_eV": -0.3}, "La 4f": {"electrons_per_atom": 0.2, "centre_eV": -1.74, "lower_mark_eV": -4.6, "upper_mark_eV": -0.2}, "Ni 3d": {"electrons_per_atom": 8.9, "centre_eV": -1.69, "lower_mark_eV": -3.0, "upper_mark_eV": -0.7}, "Ga 4s": {"electrons_per_atom": 1.2, "centre_eV": -6.39, "lower_mark_eV": -8.5, "upper_mark_eV": -2.9}, "Ga 4p": {"electrons_per_atom": 2.3, "centre_eV": -2.72, "lower_mark_eV": null, "upper_mark_eV": -0.4}, "Sb 5s": {"electrons_per_atom": 1.5, "centre_eV": -10.03, "lower_mark_eV": -10.7, "upper_mark_eV": -7.0}, "Sb 5p": {"electrons_per_atom": 3.6, "centre_eV": -3.58, "lower_mark_eV": -5.1, "upper_mark_eV": -1.2}}, "states_at_the_fermi_level_per_eV_per_atom": 0.54, "mean_states_per_eV_per_atom_in_ranges_from_the_fermi_level": {"−1.5 to 0 eV": 1.18, "−0.3 to 0 eV": 0.77, "0 to 0.3 eV": 0.46, "0 to 1.5 eV": 0.37}, "shares_at_the_fermi_level_percent": {"Ni 3d": 39, "La 5d": 24, "Ga 4p": 16, "Sb 5p": 11, "La 4f": 3, "Ga 4s": 1, "Sb 5s": 1, "the rest": 6}, "states_at_the_fermi_level_per_eV_per_atom_of_its_element": {"La 5d": 0.65, "La 4f": 0.076, "Ni 3d": 0.53, "Ga 4s": 0.028, "Ga 4p": 0.43, "Sb 5s": 0.023, "Sb 5p": 0.28}}, "structure": {"origin_choice": 2, "cell": {"a": 4.334, "c": 9.961}, "sites": [["La", "2c", 0.25, 0.25, 0.2538], ["Ni", "2a", 0.75, 0.25, 0], ["Ni", "2c", 0.25, 0.25, 0.6128], ["Ga", "2b", 0.75, 0.25, 0.5], ["Sb", "2c", 0.25, 0.25, 0.8654]], "relaxed_in": "r²SCAN", "starting_structure": "a calculated one from the Open Quantum Materials Database"}, "ground_state": {"method": "r²SCAN", "program": "our DFT code", "energy_above_hull_meV_per_atom": 100, "magnetic_order": "none"}, "notes_on_the_results": {"notes": ["Part of La 5d lies far down, among the s bands, which pull its lower mark down to −7.5 eV, so that isn't given as a value.", "Part of Ga 4p lies far down, among the s bands, which pull its lower mark down to −7.4 eV, so that isn't given as a value.", "Within 1.5 eV of the Fermi level the density of states, per eV and atom and averaged over about 0.1 eV, is highest (3.81) at the lower end of that range. Within 1.5 eV of the Fermi level it is lowest (0.23) at the upper end of that range."]}, "run_times": {"this_property": ["Our DFT code, r²SCAN single point with density of states (10 atoms, 256 k-points, 1,575-point k-mesh for the density of states): 40 s on 16 vCPUs (Intel Xeon)."]}}